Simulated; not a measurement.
{"formula": "Sr6Y2Al4O15", "space_group": "C2", "property": "point defect", "of": {"defect": "Zr on Y's site"}, "method": {"name": "r²SCAN supercell at one k-point, searched from several starting structures in PBEsol, corrected for its size, and set against HSE06's band edges", "program": "VASP 6.6.1, with our DFT code for the band edges and the permittivity, and pydefect 0.10.1 for the correction", "known_error": "Twenty donors' levels were 0.15 eV from measured ones on average, but the seven deeper than 0.1 eV were 0.4 off and the worst 1.4; formation energies were 0.5 eV off for Schottky and Frenkel pairs, nearly all in halides, and a like calculation of neutral oxygen vacancies was 0.8 eV off."}, "notes": ["Charges from +1 to −1 were calculated, in a supercell of 81 atoms whose images lie 9.6 Å apart. There, at one k-point, VASP relaxed ten defect structures with PBEsol, and then, with r²SCAN, the best at each charge that the defect held. A relaxation stops, often at its first step in the second functional, once it is predicted to gain under 4 meV more in the first or 8 meV in the second, and that gain is counted. One that runs out of steps may have up to 50 meV left. The size correction (after Kumagai and Oba) uses a static permittivity of 12 to 21 by axis.", "Where Zr has a partly filled d or f shell, its levels are less sure, since r²SCAN misplaces such a shell.", "The remaining notes are on the crystal's structure and ground state.", "The gap in r²SCAN is typically 20 to 30% too narrow, by our tests."], "caution": "Some of these results are doubtful; see the notes after them.", "values": {"host_band_gap_eV": 5.72, "stable_charges": [1, 0], "further_charges_may_be_stable": true, "transition_levels": [{"charges": "+1/0", "above_valence_band_eV": null, "below_conduction_band_eV": null}], "formation_energy_with_fermi_level_at_valence_band_top_eV": {"+1": -3.81, "0": null, "-1": 7.01}, "formation_energy_with_fermi_level_in_mid_gap_eV": -0.95, "growth_for_these_energies": {"favours_the_defect": "most", "chemical_potentials_from_elements_at_0_K_eV": {"Zr": -0.94, "Y": -1.51}, "in_equilibrium_with": ["solid ZrAl₂ from the Materials Project", "solid SrO from the Materials Project", "solid Sr₆Al₇O₁₆ (structure by analogy)", "solid SrZrO₃ from the Materials Project"]}, "unpaired_electrons": {"+1": 0, "0": 1}}, "structure": {"cell": {"a": 17.58, "b": 5.733, "c": 7.697, "beta": 90.75}, "sites": [["Sr", "2a", 0, 0, 0], ["Sr", "2b", 0, 0.9351, 0.5], ["Sr", "4c", 0.1591, 0.5644, 0.9671], ["Sr", "4c", 0.1733, 0.5451, 0.5042], ["Y", "4c", 0.157, 0.0404, 0.2463], ["Al", "4c", 0.0131, 0.5004, 0.2267], ["Al", "4c", 0.1907, 0.0521, 0.7561], ["O", "2a", 0, 0.5037, 0], ["O", "4c", 0.0432, 0.2159, 0.272], ["O", "4c", 0.0706, 0.6136, 0.6918], ["O", "4c", 0.0883, 0.7039, 0.2589], ["O", "4c", 0.1371, 0.0324, 0.9481], ["O", "4c", 0.1592, 0.0398, 0.5372], ["O", "4c", 0.2399, 0.3199, 0.7667], ["O", "4c", 0.2393, 0.3293, 0.2269]], "relaxed_in": "r²SCAN", "starting_structure": "a calculated one from the Materials Project"}, "ground_state": {"method": "r²SCAN", "program": "our DFT code", "energy_above_hull_meV_per_atom": 0, "magnetic_order": "none"}, "notes_on_the_results": {"notes": ["Aligned by the mean electrostatic potential, HSE06's valence-band top lies 0.77 eV below r²SCAN's, and its conduction-band bottom 0.14 eV above r²SCAN's, whose gap is 4.82 eV with the supercell's settings. Unless it is said below, a deep level stays put while those edges move, so its depth changes by that edge's shift.", "It isn't known whether the defect can turn negative.", "At a charge of +1, it has 6 O at 2.09 to 2.20 Å, where Y had 6 O at 2.21 to 2.32 Å. At a charge of 0 the defect has the localised electron. 80% of its orbital is on one Zr. The Zr's 6 bonds to O, of 2.09 to 2.20 Å, lengthen by between 0.01 and 0.13 Å.", "The following capture's numbers are only for information, and aren't settled, since the energy of one of its two charges isn't. At a charge of 0 the defect can capture a hole from the valence-band top, which frees 4.56 eV. The atoms then move, by 2.9 amu^½ Å in mass-weighted distance, and give 1.25 eV to phonons, so the emission peaks at 3.31 eV. Of that relaxation, 0.44 eV is the correction for the cell's size, mostly for the ions' polarisation beyond it. The motion and its forces are only those within the cell. By the forces that set off that motion, the phonons' mean energy is 68 meV, and so the Huang–Rhys factor is 18. That makes the band 0.69 eV wide at half its height in the cold, and 0.74 eV at 300 K. The two states' parabolas cross 2.2 eV up, which is the classical barrier to capture without light. Any error in HSE06's gap passes into these energies.", "At a charge of 0 the electron settles deeply on Zr, whose empty d levels r²SCAN may put far too low, so that charge's energy and levels aren't settled.", "These numbers aren't settled, and are only for information. With the Fermi level at the valence-band top, the formation energy came out at 0.75 eV at a charge of 0. A localised carrier's energy is from an orbital of the distorted cell without it, and moves with its band edge from r²SCAN to HSE06. Counted from the valence-band top, the runs put the level (+1/0) at 4.56 eV.", "O₂ is taken as no richer than at 1000 K and 1 bar, and all else is at 0 K. With the Fermi level less than 3.81 eV above the valence-band top its energy is below zero, so it would form until it had pushed the Fermi level back.", "Only the nearest neighbours are listed, so longer bonds may be left out. HSE06 often makes so wide a gap too narrow, by a few tenths of an eV or, in the widest, by over 2 eV, so levels may lie further from one edge or both than is given, and one just inside the true gap may be missed. The edges' error also passes into the formation energies of charged states, and of those with a shallow or localised carrier."]}, "run_times": {"this_property": ["Our DFT code, r²SCAN single point (27 atoms, 24 k-points): 18 s on 4 vCPUs (Intel Xeon).", "Our DFT code, HSE06 single point with band energies (27 atoms, 15 k-points, bands at 3 k-points): 6.9 min on 16 vCPUs (Intel Xeon).", "Our DFT code, r²SCAN single point with band energies (27 atoms, 50 k-points, bands at 4 k-points): 35 s on 16 vCPUs (Intel Xeon).", "Our DFT code, r²SCAN DFPT Γ-point phonons, permittivity and Born charges with their ground state (27 atoms, 24 k-points, 48-point k-mesh for the field's response in a reduced basis): 33 min on 16 vCPUs (Intel Xeon).", "pydefect, finite-size charge corrections, 15 runs: 2 to 4 s each on 4 vCPUs (AMD EPYC), summing to 44 s.", "Its runs, timed or not, include those on the perfect crystal, and any on an element, but not those behind its hull of competing phases."]}}